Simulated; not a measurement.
{"formula": "LiTlCuF6", "space_group": "C2/c", "property": "magnetic ground state among collinear orders", "method": {"name": "r²SCAN+U (U = 3 eV on Cu)", "program": "dft", "known_error": "It can choose the wrong order, or give one to a crystal that really has none, and on three antiferromagnets of divalent Cu in our tests, r²SCAN with a U made the strongest coupling 1.3 to 1.9 times the measured one. Its competing phases and elements may have used any of our builds. Put on one zero, their energies agreed within 0.13 meV per atom in nine of ten, but about one magnetic run in fifty ended in another state."}, "notes": ["The moments are spins alone, and a site's is that within a sphere whose radius is about 0.4 of its atom's shortest bond.", "A label such as F3 counts that element's sites, in the structure's order.", "The values with spin–orbit coupling rest on a further run, with no atom moved and the spins started along c. All the others leave it out.", "In our tests on five chlorides and bromides, the gap in r²SCAN with a U was up to 1.5 eV too narrow. We have tested no fluoride, whose gap may be several eV too narrow.", "Where Cu is beyond divalent, the gap and the moments can be false: r²SCAN with a U gave both to LaCuO₃, whose films are paramagnetic metals (Wang et al., arXiv:2504.07369, 2025).", "With a U, an order of the d orbitals can distort a crystal far more than it really does."], "caution": "Some of these results are doubtful; see the notes after them.", "structure": {"cell": {"a": 5.022, "b": 9.06, "c": 9.512, "beta": 91.33}, "sites": [["Li", "4e", 0, 0.3383, 0.25], ["Tl", "4a", 0, 0, 0], ["Cu", "4e", 0, 0.668, 0.25], ["F", "8f", 0.1576, 0.4976, 0.1332], ["F", "8f", 0.1768, 0.17, 0.63], ["F", "8f", 0.1832, 0.1751, 0.1388]], "relaxed_in": "r²SCAN+U (U = 3 eV on Cu)", "starting_structure": "a calculated one from the Alexandria database"}, "values": {"magnetic_order": "antiferromagnetic", "kind_of_order_is_decided_in_this_method": false, "net_moment_μB_per_formula_unit": 0.0, "site_moments_μB": {"Cu": [0.81, -0.81], "F3": [0.05, -0.05]}, "with_spin_orbit": {"sizes_of_spin_moments_μB": {"Cu": 0.81}}, "without_it_on_the_same_k_points": {"sizes_of_spin_moments_μB": {"Cu": 0.81}}, "list_of_orders": [{"order": "the ground state's order (spins opposed in none of the Cu–Cu pairs at 5.02 Å, all at 5.53 Å and all at 5.65 Å)", "energy_meV_per_magnetic_atom": -0.5}, {"order": "spins opposed in all of the Cu–Cu pairs at 5.02 Å, half at 5.53 Å and all at 5.65 Å", "energy_meV_per_magnetic_atom": -0.4}, {"order": "spins opposed in all of the Cu–Cu pairs at 5.02 Å, all at 5.53 Å and half at 5.65 Å", "energy_meV_per_magnetic_atom": -0.4}, {"order": "spins opposed in all of the Cu–Cu pairs at 5.02 Å, none at 5.53 Å and half at 5.65 Å", "energy_meV_per_magnetic_atom": -0.3}, {"order": "parallel spins", "energy_meV_per_magnetic_atom": 0}]}, "ground_state": {"method": "r²SCAN+U", "program": "dft", "energy_above_hull_meV_per_atom": 18}, "notes_on_the_results": {"notes": ["By their coarse meshes of k-points, the list's energies can be several meV off.", "The lowest orders that were compared lie within 1 meV per magnetic atom of each other, so in this method the crystal would order only below about 10 K, if at all, unless other pairs of spins couple more strongly.", "The crystal's relaxation began in space group P-31c with 18 atoms in the primitive cell, and didn't keep that symmetry.", "The magnetic order is undecided, since the lowest states are too close to rank with confidence. One of them has a net moment of 1.0 μB per formula unit, and the values are for another. Spins are parallel out to 5.18 Å, and opposed in all of the Cu–Cu pairs at 5.53 Å and in all at 5.63 Å. The spins form alternating (001) layers, 4.8 Å apart.", "This is the lowest state found from 11 collinear starts. The list's distances and energies, per Cu, are from rougher runs with fewer k-points, on the structure relaxed from parallel spins. With the full k-points, and relaxed only where that promised a gain, this state lies 0.5 meV per Cu below parallel spins. Relaxing this order promised next to no gain, so its structure is the one to which the parallel start relaxed. The gap depends on the order: in r²SCAN+U and on the same k-points, another state, with a net moment of 1.0 μB per formula unit, has a gap that is 0.11 eV narrower. The list leaves out further states, from −0.3 up.", "The electrons with a U may settle in several states, and this is the lowest that a search found in this cell. The orbitals with a U have less symmetry than the starting structure, and the atoms were free to follow. A run that starts from free atoms' orbitals, with high parallel spins, ends instead in a metal. That lies 56 meV per atom above the lowest state that a search of the orbitals finds, with both on a starting guess that a learned potential had relaxed and DFT hadn't."]}}